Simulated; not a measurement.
{"formula": "RbSrInO3", "space_group": "Cmcm", "property": "spin–orbit splittings at the band edges", "method": {"name": "r²SCAN with spin–orbit coupling", "program": "dft", "known_error": "In our tests on 11 semiconductors with no atom heavier than tellurium, r²SCAN's split-off energies were typically 5% under the measured ones (in Carrier and Wei, arXiv:cond-mat/0403409), while its gaps are usually too narrow, and its spin splittings have had only one test against measurement (Sakano et al., arXiv:1205.3005)."}, "notes": ["The bands, and so the gap, were made self-consistent with spin–orbit coupling, with no atom moved.", "The crystal has an inversion, which with time reversal keeps every level twofold, so no band's spins are split.", "Coordinates of k are in the reciprocal axes of the conventional cell.", "The remaining notes are on the crystal's structure and ground state.", "The gap in r²SCAN is typically 20 to 30% too narrow, by our tests."], "structure": {"cell": {"a": 6.127, "b": 12.165, "c": 6.038}, "sites": [["Rb", "4c", 0, 0.2448, 0.25], ["Sr", "4c", 0, 0.5814, 0.25], ["In", "4c", 0, 0.9417, 0.25], ["O", "4c", 0, 0.7736, 0.25], ["O", "8e", 0.2289, 0, 0]], "relaxed_in": "r²SCAN", "starting_structure": "a calculated one, made by putting other elements into a structure from the Materials Project or the Crystallography Open Database and relaxing it with the learned potential PET-OMat"}, "values": {"r²SCAN_gap_without_the_coupling_eV": 2.68, "r²SCAN_gap_with_the_coupling_eV": 2.68, "valence_top_at": "near k = (0.33, 0, 0)", "conduction_bottom_at": "Γ", "valence_spin_splitting_meV": 0, "valence_spin_splitting_coefficient_α_eV_Å": 0, "conduction_spin_splitting_meV": 0, "conduction_spin_splitting_coefficient_α_eV_Å": 0}, "ground_state": {"method": "r²SCAN", "program": "dft", "energy_above_hull_meV_per_atom": 35, "magnetic_order": "none"}, "notes_on_the_results": {"notes": ["Without the coupling, neither edge is a threefold level that lies clear of the other bands, so no split-off energy is given."]}, "run_times": {"this_property": ["r²SCAN+SOC single point with band energies (12 atoms, 48 k-points, with a search for the band edges over many further k-points): 8 s on 16 vCPUs (AMD EPYC)."]}}